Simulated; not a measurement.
{"formula": "HgAsP", "space_group": "R3m", "property": "Pockels effect", "method": {"name": "r²SCAN perturbation theory for χ⁽²⁾, the Raman tensors and the Born charges, and r²SCAN+rVV10 finite displacements for the vibrations at Γ, in a clamped cell at 0 K and at low optical frequency", "program": "The DFT code, with our own scripts for combining those by Veithen, Gonze and Ghosez's formula", "known_error": "In our tests on three crystals whose gaps in r²SCAN are under 1.5 eV, CdSe's r was 0.9 times the measured one, GaAs's 1.4 times, and CuCl's had the wrong sign."}, "notes": ["r is in Voigt's notation, with x along a and z along c. Symmetry gives the entries that aren't listed, and all change sign in the inverted crystal.", "Each largest value is over all polarisations of the light and directions of the field. The field's sense, which isn't given, is the one that makes r positive, and its parts' signs follow that.", "A field E changes the refractive index n by −n³rE/2.", "The tests that give the known error had no compound of Hg.", "The values leave out spin–orbit coupling.", "The remaining notes are on the crystal's structure and ground state.", "Without spin–orbit coupling, a narrow gap in r²SCAN+rVV10 of a compound of Sb, Te, Hg or Tl can be too wide as well as too narrow."], "values": {"largest_r_pm_per_V": 2.53, "largest_n3r_pm_per_V": 128, "largest_n3r_over_the_permittivity_along_the_field_pm_per_V": 9.25, "of_the_largest_r": {"light_polarised": "along c", "field": "along c", "electrons_part_pm_per_V": 2.32, "ions_part_pm_per_V": 0.21, "clamped_permittivity_along_the_field": 10.6, "vibrations_that_give_most": [{"frequency_cm-1": 54, "part_pm_per_V": 0.11, "kinetic_energy": "47% on As, 35% on Hg and 19% on P"}, {"frequency_cm-1": 428, "part_pm_per_V": 0.1, "kinetic_energy": "71% on P and 29% on As"}]}, "of_the_largest_n3r": {"light_polarised": "at θ = 77° from z and φ = 30° from x", "field": "at θ = 68° from z and φ = 30° from x", "refractive_index": 3.802, "r_pm_per_V": 2.33, "electrons_part_pm_per_V": 2.64, "ions_part_pm_per_V": -0.31, "vibrations_that_give_most": [{"frequency_cm-1": 23, "part_pm_per_V": -0.22, "kinetic_energy": "46% on As, 35% on Hg and 19% on P"}, {"frequency_cm-1": 339, "part_pm_per_V": -0.11, "kinetic_energy": "71% on P and 29% on As"}]}, "of_the_largest_n3r_over_the_permittivity": {"light_polarised": "at θ = 81° from z and φ = 30° from x", "field": "at θ = 44° from z and φ = 30° from x", "refractive_index": 3.822, "r_pm_per_V": 2.13, "electrons_part_pm_per_V": 2.33, "ions_part_pm_per_V": -0.19, "clamped_permittivity_along_the_field": 12.9, "vibrations_that_give_most": [{"frequency_cm-1": 23, "part_pm_per_V": -0.15, "kinetic_energy": "46% on As, 35% on Hg and 19% on P"}, {"frequency_cm-1": 54, "part_pm_per_V": 0.08, "kinetic_energy": "47% on As, 35% on Hg and 19% on P"}]}, "r_pm_per_V": {"r33": 2.53, "r22": 1.73, "r51": -1.16, "r13": -1.07}, "electrons_parts_pm_per_V": {"r33": 2.32, "r22": 1.99, "r51": -1.42, "r13": -1.01}, "ions_parts_pm_per_V": {"r33": 0.21, "r22": -0.25, "r51": 0.26, "r13": -0.06}, "refractive_indices_for_light_polarised": {"across c": 3.841, "along c": 3.247}}, "structure": {"cell": {"a": 3.414, "c": 22.035}, "sites": [["Hg", "3a", 0, 0, 0], ["As", "3a", 0, 0, 0.4755], ["P", "3a", 0, 0, 0.2016]], "relaxed_in": "r²SCAN+rVV10", "starting_structure": "a calculated one from the Alexandria database"}, "ground_state": {"method": "r²SCAN+rVV10", "program": "dft", "energy_above_hull_meV_per_atom": 62, "magnetic_order": "none"}, "notes_on_the_results": {"notes": ["The electrons' response keeps r²SCAN's own gap, which is about 1.0 eV on its k-mesh, though a mesh can miss the band edges. The cell is clamped, as above its acoustic resonances, so the part that a piezoelectric strain adds is left out."]}, "run_times": {"this_property": ["r²SCAN DFPT Raman tensors and χ⁽²⁾ with their ground state (3 atoms, 121 k-points, 800-point k-mesh for the density and further k-points of its own for the field's response): 1.8 min on 16 vCPUs (AMD EPYC).", "r²SCAN+rVV10 finite-difference Γ-point phonons with their ground state (3 atoms, 432 k-points): 26 s on 16 vCPUs (Intel Xeon).", "r²SCAN DFPT permittivity and Born charges with their ground state (3 atoms, 432 k-points, 2,048-point k-mesh for the density and further k-points of its own for the field's response): 1.9 min on 4 vCPUs (AMD EPYC).", "Together these used 43 vCPU-minutes."]}}